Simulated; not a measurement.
{"formula": "HfGeSe", "space_group": "P4/nmm", "property": "surface energy and work function", "of": {"face": "(0 0 1)", "termination": "Se, with Hf at 0.98 Å beneath it as cut"}, "method": {"name": "r²SCAN on a slab", "program": "dft", "known_error": "In our r²SCAN tests, work functions were 0.2 eV too low on average and up to 0.7 (37 faces of 16 crystals), and five elements' mean surface energies within 21% of measurement; compounds' are untested."}, "notes": ["The surface stress is rough: in our test on one face of a metal, it went from 0.8 to 1.9 N/m with the mesh and the thickness.", "The cut breaks 14.6 Hf–Se (2.97 Å) bonds per nm², for the two new faces together.", "The slab is bare and stoichiometric. A learned potential (PET-OMat) chose its cut and starting positions, from which r²SCAN relaxed it. A reconstruction may have been missed, and no other thickness was tried.", "The values leave out spin–orbit coupling."], "caution": "Some of these results are doubtful; see the notes after them.", "values": {"surface_energy_J_per_m2": 0.27, "work_function_eV": 4.69, "tensile_surface_stress_averaged_over_directions_N_per_m": 3.4, "outer_atoms_move_out_from_slab_middle_A": {"Se": 0.11}}, "structure": {"origin_choice": 2, "cell": {"a": 3.705, "c": 8.227}, "sites": [["Hf", "2c", 0.25, 0.25, 0.2604], ["Ge", "2a", 0.75, 0.25, 0], ["Se", "2c", 0.25, 0.25, 0.621]], "relaxed_in": "r²SCAN", "starting_structure": "a measured one from the Crystallography Open Database", "slab": {"atoms": 12, "thickness_A": 16.5, "surface_cell": {"a": 3.71, "b": 3.71, "gamma": 90.0}}}, "ground_state": {"method": "r²SCAN", "program": "dft", "energy_above_hull_meV_per_atom": 0, "magnetic_order": "none"}, "notes_on_the_results": {"notes": ["The atoms of so soft a crystal can stay where the learned potential left them, with forces under the limit, so the outer atoms' moves are unsure."]}, "run_times": {"this_property": ["The learned potential PET-OMat, first guess at the structure, which DFT may not use (6 atoms): 8 s on 4 vCPUs (Intel Xeon).", "The learned potential PET-OMat, screening and relaxations of candidate slabs (at most 112 atoms, 12 faces): 80 s on 16 vCPUs (AMD EPYC).", "r²SCAN relaxation in a fixed cell (12 atoms, 100 k-points, cell with vacuum, 5 steps): 22 s on 4 vCPUs (Intel Xeon 6975P-C).", "r²SCAN single point, 2 runs: 31 s (6 atoms, 1,800 k-points) and 42 s (12 atoms, 225 k-points, cell with vacuum) on 4 vCPUs (Intel Xeon).", "Together these used 28 vCPU-minutes."]}}